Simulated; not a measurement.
{"formula": "KLiV2O6", "space_group": "C2/c", "property": "effective masses", "method": {"name": "r²SCAN without spin–orbit coupling or phonons, as the bare bands' conductivity masses, averaged over each edge's carriers at 300 K", "program": "The DFT code and BoltzTraP2 26.3.1"}, "notes": ["A carrier's mass is the harmonic mean over directions.", "The distance to the next band is the least at one k-point, among the states within 0.1 eV of the edge.", "Coordinates of k are in the reciprocal axes of the conventional cell.", "The remaining notes are on the crystal's structure and ground state.", "In a chromate or an alkali metal's vanadate, the gap in r²SCAN can be too wide, as four were by 15 to 23% in our tests."], "caution": "Some of these results are doubtful; see the notes after them.", "structure": {"cell": {"a": 10.039, "b": 11.16, "c": 5.823, "beta": 110.45}, "sites": [["K", "4e", 0, 0.1096, 0.25], ["Li", "4e", 0, 0.7795, 0.25], ["V", "8f", 0.183, 0.4199, 0.1745], ["O", "8f", 0.0993, 0.2947, 0.0654], ["O", "8f", 0.1432, 0.1035, 0.7295], ["O", "8f", 0.1438, 0.4702, 0.4382]], "relaxed_in": "r²SCAN", "starting_structure": "a calculated one from the Alexandria database"}, "values": {"electron_mass_mₑ": 7.0, "electron_masses_by_direction_mₑ": {"at 11° from c": 3.3, "along b": 12, "at 11° from the normal to the bc plane": 26}, "electron_density_of_states_mass_mₑ": 8.9, "effective_density_of_conduction_states_at_300_K_per_cm3": 6.6e+20, "conduction_bottom_at": "near k = (0.75, 0, −0.1)", "distance_to_the_next_conduction_band_eV": 0.02, "hole_mass_mₑ": 10, "hole_masses_by_direction_mₑ": {"at 4° from the normal to the bc plane": 7.5, "at 4° from c": 11, "along b": 13}, "hole_density_of_states_mass_mₑ": 11, "effective_density_of_valence_states_at_300_K_per_cm3": 9.1e+20, "valence_top_at": "near k = (0.59, 0, 0.3)", "distance_to_the_next_valence_band_eV": 0.0}, "ground_state": {"method": "r²SCAN", "program": "dft", "energy_above_hull_meV_per_atom": 19, "magnetic_order": "none"}, "notes_on_the_results": {"on_the_method": {"known_error": "We have no test on bands as narrow as its electrons' and holes', whose masses depend strongly on the functional, and whose real carriers often hop as small polarons."}}, "run_times": {"this_property": ["r²SCAN single point with band energies, 4 runs (20 atoms, 36 k-points): from 7 s (bands at 54 k-points) to 35 s (bands at 320 k-points) on 16 vCPUs (Intel Xeon), summing to 78 s.", "r²SCAN single point with band energies, 2 runs (20 atoms, 36 k-points): 10 s (bands at 2 k-points) and 13 s (bands at 13 k-points) on 4 vCPUs (Intel Xeon).", "BoltzTraP2, band interpolation and Boltzmann transport (20 atoms, 9 bands, 316 irreducible k-points): 4 s on 4 vCPUs (AMD EPYC).", "Together these used 23 vCPU-minutes."]}}